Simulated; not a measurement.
{"formula": "CoAuAl2", "space_group": "P4/mmm", "property": "Bader charges", "method": {"name": "r²SCAN, with Bader's analysis of the density", "program": "our DFT code", "known_error": "In our tests on over 100 crystals, our DFT code's and VASP's mean charges of an element differed by 0.01 e in the median, and by about 0.3 e at most, in perchlorates, where our DFT code's match a calculation with all the electrons."}, "notes": ["A Bader charge is not an oxidation state: in a salt it's usually smaller, and in an alloy it also counts how the atoms share the space.", "Our own script averages the atoms' charges, and gives any maximum of the density on a bond between two like atoms of a non-metal or metalloid to those atoms.", "Electrons between the atoms, as in an electride, count as an atom's unless the density has a maximum there.", "The values leave out spin–orbit coupling.", "The remaining notes are on the crystal's structure and ground state.", "r²SCAN puts the magnetic metals Cr, Fe and Co too low in energy beside many of their compounds, so one that has been made can seem unstable, most of all where that element is among its competing phases.", "r²SCAN can give a metal moments that are too large, or that the real one lacks, and can choose the wrong order."], "values": {"mean_charges_e": {"Co": -1.83, "Au": -1.8, "Al": 1.82}, "mean_basin_volumes_Å3": {"Co": 18.5, "Au": 23.7, "Al": 6.4}}, "structure": {"cell": {"a": 3.023, "c": 6.006}, "sites": [["Co", "1a", 0, 0, 0], ["Au", "1b", 0, 0, 0.5], ["Al", "2h", 0.5, 0.5, 0.2192]], "relaxed_in": "r²SCAN", "starting_structure": "a calculated one from the Alexandria database"}, "ground_state": {"method": "r²SCAN", "program": "our DFT code", "energy_above_hull_meV_per_atom": 60, "magnetic_order": "antiferromagnetic"}, "run_times": {"this_property": ["Our DFT code, r²SCAN single point with Bader charges (8 atoms, 1,944 k-points, spin-polarised): 21 s on 16 vCPUs (AMD EPYC)."]}}